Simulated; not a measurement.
{"formula": "HoAu3", "space_group": "Pmmn", "property": "relaxed structure and ground state", "method": {"name": "OFR2", "program": "VASP 6.6.1", "in_general": "The crystal is relaxed with density functional theory in VASP, a plane-wave PAW code, using OFR2, a meta-GGA functional that takes the density's Laplacian in place of the orbitals' kinetic energy, with spin. DFT starts from a learned potential's guess (PET-MAD or PET-OMat) where that lies near the starting structure, and from the starting structure too where the guess goes far. A few collinear magnetic orders are tried wherever a moment survives, and the relaxation keeps the starting symmetry unless such an order lowers it. All this is at 0 K, for perfectly ordered crystals, without zero-point energy, spin–orbit coupling, a Hubbard U or long-range dispersion forces. VASP gives the energies, forces and stresses, and our own optimiser moves the atoms and the cell, with the stress corrected for the finite cutoff. In our tests 14 of 17 magnets with up to four atoms gave a result, for 4 to 38 core-hours each, and most larger ones hadn't after three hours on 16 CPUs. Its stress missed its energy's slope by enough to move the volumes of elemental H, Mn and Fe by 4 to 5%, and its forces on Zr were noisy by up to 0.08 eV/Å. Two elements that it doesn't take here converged in it to energies that seem too low by over 0.1 eV per atom, and a compound could do the same.", "caveats": ["Holding 4f in the core can leave false steps in formation energy against La and Lu, which keep it in the valence. We haven't measured them in OFR2. A frozen 4f shell overstates the lanthanides' contraction. In our r²SCAN tests against measured cells, insulators' volumes were typically 2% too large with Pr or Nd and 1 to 2% too small with Dy to Tm, against 0.5% too large with Y, La or Lu.", "In our tests this functional took one or more elements, which it isn't run on, to energies that seem too low by over 0.1 eV per atom. A compound could do the same.", "Our PAW files hold the 4f electrons of Ho in the core, as those of a trivalent ion, so its 4f moments and levels are left out unless a method treats that shell by name."]}, "notes": ["Ho is calculated as trivalent, with its 4f electrons held in the core, so their moment and levels are left out.", "Holding 4f in the core can leave false steps in formation energy against La and Lu, which keep it in the valence. We haven't measured them in OFR2. A frozen 4f shell overstates the lanthanides' contraction. In our r²SCAN tests against measured cells, insulators' volumes were typically 2% too large with Pr or Nd and 1 to 2% too small with Dy to Tm, against 0.5% too large with Y, La or Lu."], "values": {"volume_Å3_per_atom": 19.05, "density_g_per_cm3": 16.47, "formation_energy_eV_per_atom": -0.759, "band_gap_eV": 0.0, "magnetic_order_without_4f_moments": "none"}, "structure": {"origin_choice": 2, "cell": {"a": 4.971, "b": 6.053, "c": 5.065}, "sites": [["Ho", "2a", 0.25, 0.25, 0.1556], ["Au", "2b", 0.25, 0.75, 0.1649], ["Au", "4e", 0.25, -0.0069, 0.6608]], "relaxed_in": "OFR2", "starting_structure": "a measured one from the Crystallography Open Database", "before_relaxation": {"space_group": "Pmmn", "origin_choice": 2, "cell": {"a": 4.966, "b": 6.06, "c": 5.086}, "sites": [["Ho", "2a", 0.25, 0.25, 0.155], ["Au", "2b", 0.25, 0.75, 0.155], ["Au", "4e", 0.25, 0, 0.655]]}}, "measured": ["Measured at an unlisted temperature: a = 4.966 Å, b = 6.060 Å and c = 5.086 Å (McMasters et al., Journal of the Less Common Metals, 1971; COD 1510499). The relaxed volume is 0.4% smaller. In the measured cell, the relaxed fractional coordinates put every atom within 0.06 Å of its measured place."], "notes_on_the_results": {"notes": ["Relaxed HoAu₃: space group Pmmn, 8 atoms in the primitive cell, 19.05 Å³ per atom, 16.47 g/cm³", "Neighbours: Ho has 12 Au at 2.95 to 3.03 Å [anticuboctahedron]. Au1 has 8 Au (2 at 2.91, 2 at 2.95 and 4 at 3.06 Å) and 4 Ho (2 at 2.97 and 2 at 3.03 Å) [anticuboctahedron]. Au2 has 8 Au at 2.91 to 3.11 Å and 4 Ho (1 at 2.95, 1 at 2.99 and 2 at 3.03 Å) [anticuboctahedron].", "Formation energy: −0.759 eV per atom, from hcp Ho (space group P6_3/mmc) and fcc Au (space group Fm-3m).", "Magnetism: no moments. No lower state came from starting with parallel spins. Ho's 4f moment is left out, since its 4f electrons are held in the core.", "Band gap (OFR2): none, so it is a metal. The density of states at the Fermi level, averaged over about 0.1 eV, is 0.32 per eV per atom."]}, "run_times": {"this_calculation": ["VASP, OFR2 single point, 2 runs (8 atoms, light settings): 90 s (36 k-points, spin-polarised) and 2.1 min (150 k-points) on 4 vCPUs (Intel Xeon).", "VASP, OFR2 single point, 2 runs (8 atoms): 1.9 min (150 k-points, spin-polarised, light settings) and 1.9 min (300 k-points) on 16 vCPUs (AMD EPYC).", "The learned potential PET-OMat, finite-difference Hessian to precondition DFT's relaxation, 2 runs (8 atoms): 10 to 11 s each on 4 vCPUs (AMD EPYC).", "VASP, OFR2 relaxation, 2 runs (8 atoms): 4.3 min (300 k-points, 3 steps) and 4.5 min (120 k-points, 4 steps) on 16 vCPUs (AMD EPYC).", "VASP, OFR2 single point with band energies (8 atoms, 300 k-points, bands at 170 k-points): 6.3 min on 16 vCPUs (AMD EPYC).", "Together these used 5.3 vCPU-hours."]}}